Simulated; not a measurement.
{"formula": "DyPSe3S", "space_group": "P-1", "property": "point defect", "of": {"defect": "Se vacancy", "site": ["Se", "2i", 0.0737, 0.0423, 0.7344]}, "method": {"name": "DD-RSH-CAM supercell at one k-point, with the atoms held where r²SCAN+rVV10 left them after a search in PBEsol, and corrected for its size", "program": "VASP 6.6.1, with our DFT code for the band gap and the permittivities, and pydefect 0.10.1 for the correction", "known_error": "Seven anion vacancies' levels were 0.2 eV from measured ones on average."}, "notes": ["The remaining notes are on the crystal's structure and ground state.", "Dy is calculated as trivalent, with its 4f electrons held in the core, so their moment and levels are left out. Its PAW file is pslibrary's, regenerated with an added f projector that was set by agreement with VASP.", "The gap in r²SCAN+rVV10 is typically 20 to 30% too narrow, by our tests."], "caution": "Some of these results are doubtful; see the notes after them.", "values": {"host_band_gap_eV": 2.55, "stable_charges": [2, 1, 0], "further_charges_may_be_stable": true, "transition_levels": [{"charges": "+2/+1", "above_valence_band_eV": 0.44, "below_conduction_band_eV": 2.11}, {"charges": "+1/0", "above_valence_band_eV": 0.7, "below_conduction_band_eV": 1.85}]}, "structure": {"cell": {"a": 6.641, "b": 6.8, "c": 7.163, "alpha": 84.93, "beta": 88.43, "gamma": 80.18}, "sites": [["Dy", "2i", 0.2116, 0.1968, 0.0656], ["P", "2i", 0.3076, 0.7705, 0.7989], ["Se", "2i", 0.0737, 0.0423, 0.7344], ["Se", "2i", 0.1222, 0.5321, 0.7683], ["Se", "2i", 0.4267, 0.2612, 0.3841], ["S", "2i", 0.3951, 0.7777, 0.073]], "relaxed_in": "r²SCAN+rVV10", "starting_structure": "a calculated one from the Open Quantum Materials Database"}, "ground_state": {"method": "r²SCAN+rVV10", "program": "our DFT code", "energy_above_hull_meV_per_atom": 12, "magnetic_order_without_4f_moments": "none"}, "notes_on_the_results": {"notes": ["Charges from +2 to 0 were calculated, in a supercell of 48 atoms whose images lie 11.0 Å apart. There, at one mean-value k-point, away from Γ, VASP relaxed seven defect structures with PBEsol, and then, with r²SCAN+rVV10, the best at each charge that the defect held. A relaxation stops, often at its first step in the second functional, once it is predicted to gain under 4 meV more in the first or 8 meV in the second, and that gain is counted. One that runs out of steps may have up to 50 meV left. The size correction (after Kumagai and Oba) uses a static permittivity of 5.5 to 10.9 by axis. Of three sites it is on the one that is lowest at a charge of +2, by 0.03 and 0.28 eV in PBEsol. Its other charges were started only there, and on another site its levels may differ.", "VASP then ran DD-RSH-CAM on three of the defect's structures and on the perfect cell, with the atoms held. Those are the states that were stable in r²SCAN or might become so, and the hybrid hasn't tested any other charge. The valence-band top is the perfect cell's highest level, moved by r²SCAN's step from its k-point to the true top, and the gap of 2.5 eV is DD-RSH-CAM's by our DFT code. The 4f electrons of Dy are held in the core, so any band edge, level or trapping that they would bring is left out. DD-RSH-CAM's share of exact exchange falls from 100% at short range to 17% at long range, which is the inverse of the crystal's electronic permittivity, and is half way between at 0.4 Å.", "As the Fermi level rises through the gap, the defect's charge goes from +2 to +1, then 0. (+2/+1) lies 0.44 eV above the valence-band top and 2.11 eV below the conduction-band bottom. (+1/0) lies 0.70 eV above the valence-band top and 1.85 eV below the conduction-band bottom. No negative state was found to be stable in the gap.", "Counting from the valence-band top, the study from r²SCAN+rVV10's energies, in HSE06's gap of 2.1 eV, has (+2/+1) at 0.08 eV; (+1/0) at 0.48 eV. That puts (+2/+1) 2.04 eV and (+1/0) 1.65 eV below HSE06's conduction-band bottom.", "At a charge of +2, its nearest P (at first 2.23 Å away) moves about 0.5 Å outwards. At a charge of +1, with one unpaired electron and 85% of the atoms' spin on two Se, its nearest P (at first 2.23 Å away) moves about 0.4 Å inwards. At a charge of 0, its nearest P (at first 2.23 Å away) moves about 0.3 Å inwards.", "No run was made at a negative charge, since the search stops where PBEsol shows no level of the defect's own for more electrons, so such a state isn't ruled out.", "In the study in r²SCAN, the last hole at a charge of +2 is bound hardly more deeply, if at all, than one that traps itself in the perfect crystal, which gains 0.25 eV with its self-interaction avoided. So it may belong or pass to the host, and that charge may not be stable."]}, "run_times": {"this_property": ["Our DFT code, r²SCAN DFPT permittivity and Born charges with their ground state (12 atoms, 48 k-points, 576-point k-mesh for the field's response in a reduced basis): 4.0 min on 16 vCPUs (AMD EPYC).", "Our DFT code, RPA@r²SCAN dielectric matrix at one q-point with its ground state (12 atoms, 2 k-points, 1,324 empty bands, 150 eV screening cutoff): 17 s on 16 vCPUs (AMD EPYC).", "Our DFT code, DD-RSH-CAM single point (12 atoms, 36 k-points): 3.5 min on 16 vCPUs (Intel Xeon).", "Our DFT code, DD-RSH-CAM's screened stand-in single point with band energies (12 atoms, 36 k-points, bands at 5 k-points): 3.1 min on 16 vCPUs (AMD EPYC).", "Our DFT code, r²SCAN single point (12 atoms, 36 k-points): 14 s on 4 vCPUs (Intel Xeon).", "Our DFT code, r²SCAN single point (12 atoms, 140 k-points): 19 s on 16 vCPUs (Intel Xeon).", "Our DFT code, r²SCAN single point with band energies, 2 runs (12 atoms, 36 k-points): 10 s (bands at 66 k-points) and 12 s (bands at 126 k-points) on 16 vCPUs (AMD EPYC).", "Our DFT code, r²SCAN single point with band energies, 2 runs (12 atoms): 24 s (36 k-points, bands at 15 k-points) and 33 s (60 k-points, bands at 4 k-points) on 4 vCPUs (Intel Xeon).", "Our DFT code, HSE06 single point with band energies (12 atoms, 36 k-points, bands at 5 k-points): 3.9 min on 16 vCPUs (AMD EPYC).", "Our DFT code, r²SCAN DFPT Γ-point phonons, permittivity and Born charges with their ground state (12 atoms, 48 k-points, 576-point k-mesh for the field's response in a reduced basis): 11 min on 16 vCPUs (AMD EPYC).", "pydefect, finite-size charge corrections, 10 runs: 2 to 4 s each on 4 vCPUs, summing to 24 s.", "Its runs, timed or not, include those on the perfect crystal, and the semilocal search for the defect's structures."]}}